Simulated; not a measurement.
{"subject": "Diffusion of one Mn adatom on bare RuAl(110)", "series": ["Adatoms on bare RuAl(110), in which the adatom changes", "Mn adatoms on bare faces of compounds and semiconductors, in which the substrate changes"], "substrate": "The cell has Al₃₂Ru₃₂ and one adatom, in 11.91 × 10.31 Å at 125°, and is 21.8 Å high. The slab was cut from the bulk crystal, with 4 atomic layers. The lowest 2 are held at the bulk's places. Its lattice constants are r²SCAN+rVV10's. In r²SCAN+rVV10 this slab is slightly lower with weak magnetic moments, which may be an artefact of the functional. The clean slab was relaxed in each semilocal method, also from one random shake, which found nothing lower by over 0.02 eV.", "method": {"rev-vdW-DF2": "Plane-wave PAW in the DFT code, with a cutoff of 420 eV (the middle of a smooth one), 3 × 3 k-points centred on Γ, Gaussian smearing of 0.15 eV extrapolated to zero, and a dipole correction. Spin is collinear, with a free moment. Each site and saddle is converged to 0.03 eV/Å on DFT's own forces, and each saddle's DFT curvature along its path is negative or nearly zero, unless a doubt says otherwise. Forces had an SCF tolerance of 1e-6 eV an atom, which is looser than the default. Each energy had the default, and the program's search for lower electronic states. In a magnetic slab that search keeps the order of the slab's moments.", "r²SCAN+rVV10": "Converged in the same way in the same cell, with a cutoff of 510 eV. Its points began at rev-vdW-DF2's, and it had no search of its own for other sites or paths.", "RPBE": "Converged in the same way in the same cell, with a cutoff of 420 eV. Its points began at rev-vdW-DF2's, and it had no search of its own for other sites or paths.", "search": "The learned potential PET-OMat-S v1.0.0, corrected to this case's 17 rev-vdW-DF2 points, proposed the structures. From 9 unlike places it found 2 sites and traced 2 paths between sites. Exchange with the surface's atoms isn't covered. Every energy here is DFT's, but which sites a saddle joins, and the stability of each point in other directions, rest on that corrected potential.", "left_out": "The energies have no zero-point or thermal part, and no spin–orbit coupling. The cell is neutral, and the surface has no defects but those named."}, "known_errors": ["Against 87 measured barriers on flat faces, mostly of metals, r²SCAN+rVV10's median error is 26% (0.08 eV), more often too high than too low, which misses our mark of 20%. Between cases that share an adatom or a substrate and differ by over 0.1 eV, it has the right order in 169 of 186 pairs, with a mean error of 47% of the mean difference. The measurements have errors too, and those of different laboratories sometimes differ severalfold. Only 9 of them aren't on metals (Ge(001), Si(001), TiO2(110), graphene), and there the median error is 31% (0.09 eV), or 26% in PBEsol.", "Against 26 measured adsorption energies of metal atoms, nearly all on metals, r²SCAN+rVV10's median error is 26% (0.53 eV; always guessing the measured median gives 15%), and it binds too strongly in 21. That misses our mark of 10%.", "A harder search from other starts, begun on another potential, was made for 19 random cases of this sort (4 slower ones, on the less symmetric faces above all, had not ended, and may do worse). It changed 1 of 18 barriers by over 0.03 eV (+0.12 eV), and 3 more had a value in only one of the searches. Rearranged structures are only met by chance, and it met one over 0.1 eV below the usual search's lowest in 4 of those cases. In one its lowest site was 0.1 eV (3%) lower.", "Thicker or wider slabs of this sort weren't tried with an adatom."], "meanings": "An adsorption energy is from the clean slab and the free atom, and is negative where the atom binds. A barrier for hopping is the highest saddle on the lowest route that was found from the adatom's lowest site to a copy of it, less that site's energy. A structure counts as rearranged, and not as a site, if an atom of the slab has left its place, or if the adatom lies over 2 Å below where it would touch the slab from above (by covalent radii).", "doubts": ["Some of these results are doubtful; see the notes after them."], "energies_eV": {"barrier for hopping, in the easiest direction": {"rev-vdW-DF2": 0.7, "r²SCAN+rVV10": 0.585, "RPBE": 0.609}, "adsorption energy": {"rev-vdW-DF2": -3.439, "r²SCAN+rVV10": -3.493, "RPBE": -2.96}}, "agreement_between_methods": ["The barrier for hopping spans 0.115 eV among these 3 methods, or 18% of their mean size.", "The adsorption energy spans 0.533 eV among these 3 methods, or 16% of their mean size.", "They agree on the sign of each energy that more than one of them gives."], "rates_per_second": {"about": "At 25, 100, 250 and 400 °C, for crossing one copy of that saddle from the site that its barrier counts from, by transition-state theory with no tunnelling or recrossing. Every method takes rev-vdW-DF2's prefactors, which treat the adatom alone, on a held slab, as a quantum harmonic oscillator. The prefactors haven't been checked against measurements, and an error of 0.1 eV in a barrier changes a rate 49-fold at 25 °C and 5.6-fold at 400 °C.", "hopping, in the easiest direction": {"prefactor": "5.5e12, 5.4e12, 5.4e12, 5.4e12 (from vibrations of 2.6, 3.7 and 5.5 THz at the site, and 1.7 and 5.9 THz across the saddle)", "rev-vdW-DF2": "8.0e0, 1.9e3, 9.8e5, 3.1e7", "r²SCAN+rVV10": "7.1e2, 6.8e4, 1.3e7, 2.3e8", "RPBE": "2.8e2, 3.2e4, 7.4e6, 1.5e8", "fastest_over_slowest": "88, 36, 13, 7.3"}}, "routes_in_rev-vdW-DF2": {"barrier for hopping, in the easiest direction": "Routes of this height span the whole plane. On the corrected potential one of them has 2 moves, of 2.6 and 2.6 Å, and advances by (-3.0, 0.0) Å."}, "sites_and_saddles_in_rev-vdW-DF2": {"lowest site": {"nearest_neighbours_A": "2 Ru at 2.40", "height_over_the_clean_slab's_outermost_atom_A": 1.87, "most_displaced_atom_of_the_slab": "Ru, by 0.05 Å", "adatom's_Bader_charge_e": 0.33, "adatom's_Hirshfeld_moment_muB": 3.98, "cell's_moment_muB": 3.58, "change_in_the_work_function_eV": -0.43, "atoms_around_the_adatom_A": "Mn 0.00 0.00 0.00; Ru 1.51 0.00 -1.87; Ru -1.51 0.00 -1.87; Al 0.00 -2.12 -1.87; Al 0.00 2.12 -1.87; Al 0.00 0.00 -4.00; Al -2.97 2.12 -1.86; Al 2.97 2.12 -1.86; Al 2.97 -2.12 -1.86; Al -2.97 -2.12 -1.86"}, "saddle of the hop": {"energy_over_the_lowest_site_eV": 0.7, "nearest_neighbours_A": "1 Ru at 2.34", "height_over_the_clean_slab's_outermost_atom_A": 2.04, "most_displaced_atom_of_the_slab": "Al, by 0.07 Å", "adatom's_Bader_charge_e": 0.31, "adatom's_Hirshfeld_moment_muB": 4.38, "cell's_moment_muB": 4.5, "change_in_the_work_function_eV": -0.53, "adatom's_rough_share_of_the_motion_along_the_path": 0.93, "atoms_around_the_adatom_A": "Mn 0.00 0.00 0.00; Ru -0.11 1.10 -2.07; Al 1.42 -1.04 -2.09; Al -1.62 -1.02 -2.06; Ru 2.87 1.09 -2.04; Ru -0.11 -3.11 -2.04; Ru -3.09 1.10 -2.06; Al 1.39 3.19 -2.02; Al -1.59 3.19 -2.02"}, "other site 1": {"energy_over_the_lowest_site_eV": 0.614, "nearest_neighbours_A": "2 Al at 2.54, 1 Ru at 2.62, 1 Ru at 2.63", "height_over_the_clean_slab's_outermost_atom_A": 1.82, "most_displaced_atom_of_the_slab": "Al, by 0.20 Å", "adatom's_Bader_charge_e": 0.18, "adatom's_Hirshfeld_moment_muB": 4.09, "cell's_moment_muB": 4.31, "change_in_the_work_function_eV": -0.43, "atoms_around_the_adatom_A": "Mn 0.00 0.00 0.00; Al 1.65 0.01 -1.93; Al -1.65 0.01 -1.93; Ru 0.00 -1.95 -1.75; Ru 0.00 1.96 -1.75; Ru 0.00 0.01 -3.95; Ru -3.03 -2.13 -1.85; Ru 3.03 -2.13 -1.85; Ru 3.03 2.15 -1.85; Ru -3.03 2.15 -1.85"}}, "clean_surface": {"work_function_eV": {"rev-vdW-DF2": 4.91, "r²SCAN+rVV10": 4.83, "RPBE": 4.59}, "top_layer's_d_band_centre_from_the_Fermi_level_eV": {"rev-vdW-DF2": {"Ru": -0.86}}, "largest_Hirshfeld_moment_of_an_atom_muB": {"rev-vdW-DF2": 0.0, "r²SCAN+rVV10": 0.32, "RPBE": 0.0}}, "free_atom": {"moment_muB": {"rev-vdW-DF2": 5.0, "r²SCAN+rVV10": 5.0, "RPBE": 5.0}}, "notes_on_the_results": {"doubts": ["For the lowest site and clean slab, the program warned in r²SCAN+rVV10 that a lower magnetic order may exist.", "The clean slab is magnetic in r²SCAN+rVV10 (up to 0.32 μB on an atom), but not in rev-vdW-DF2 and RPBE. That magnetism may be an error of the functional, which its values then carry."]}, "run_times": ["r²SCAN+rVV10 relaxation of a clean slab (64 atoms): 1,254 s on 16 vCPUs (AMD EPYC).", "rev-vdW-DF2 relaxation of a clean slab, 2 runs (64 atoms): 90 to 283 s each on 16 vCPUs (AMD EPYC).", "search for sites and paths on the learned potential PET-OMat-S v1.0.0 (65 atoms): 37 s on 8 vCPUs (Intel Xeon).", "rev-vdW-DF2 single points that steer the search in the DFT code, 4 runs (65 atoms): 12 to 16 s each on one H100.", "search for sites and paths on the learned potential PET-OMat-S v1.0.0, corrected to the DFT points so far, 3 runs (65 atoms): 58 to 101 s each on 8 vCPUs (Intel Xeon).", "rev-vdW-DF2 points that settle a minimum, and its search for lower states, in the DFT code, 2 runs (65 atoms): 27 to 44 s each on one H100.", "rev-vdW-DF2 points that settle a saddle, and its search for lower states, in the DFT code (65 atoms): 35 s on one H100.", "rev-vdW-DF2 single point of a clean slab, with the search for lower states, in the DFT code (64 atoms): 183 s on 16 vCPUs (AMD EPYC).", "rev-vdW-DF2 states of a free atom in the DFT code (1 atoms): 22 s on 8 vCPUs (AMD EPYC).", "rev-vdW-DF2 single points for the adatom's vibrations in the DFT code, 2 runs (65 atoms): 25 to 27 s each on one H100.", "r²SCAN+rVV10 single point of a clean slab, with the search for lower states, in the DFT code (64 atoms): 528 s on 16 vCPUs (AMD EPYC).", "r²SCAN+rVV10 states of a free atom in the DFT code (1 atoms): 39 s on 8 vCPUs (AMD EPYC).", "r²SCAN+rVV10 points that settle a minimum, and its search for lower states, in the DFT code (65 atoms): 39 s on one H100.", "r²SCAN+rVV10 points that settle a saddle, and its search for lower states, in the DFT code (65 atoms): 63 s on one H100.", "RPBE relaxation of a clean slab, 2 runs (64 atoms): 79 to 199 s each on 16 vCPUs (AMD EPYC).", "RPBE single point of a clean slab, with the search for lower states, in the DFT code (64 atoms): 186 s on 16 vCPUs (AMD EPYC).", "RPBE states of a free atom in the DFT code (1 atoms): 13 s on 8 vCPUs (AMD EPYC).", "RPBE points that settle a minimum, and its search for lower states, in the DFT code (65 atoms): 25 s on one H100.", "RPBE points that settle a saddle, and its search for lower states, in the DFT code (65 atoms): 27 s on one H100."]}